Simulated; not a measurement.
{"formula": "CaCr(PO4)2", "space_group": "C2/m", "property": "Bader charges", "method": {"name": "r²SCAN+U (U = 1 eV on Cr), with Bader's analysis of the density", "program": "our DFT code", "known_error": "In our tests on over 100 crystals, our DFT code's and VASP's mean charges of an element differed by 0.01 e in the median, and by about 0.3 e at most, in perchlorates, where our DFT code's match a calculation with all the electrons."}, "notes": ["Sites are numbered by element in the order of the structure's list, and are given only where an element's atoms differ by 0.05 e or more.", "A Bader charge is not an oxidation state: in a salt it's usually smaller, and in an alloy it also counts how the atoms share the space.", "Our own script averages the atoms' charges, and gives any maximum of the density on a bond between two like atoms of a non-metal or metalloid to those atoms.", "The remaining notes are on the crystal's structure and ground state.", "r²SCAN+U can choose the wrong magnetic order, or give one to a crystal that really has none."], "caution": "The crystal's structure or ground state is in some doubt; see the notes after the results.", "structure": {"cell": {"a": 7.754, "b": 5.186, "c": 6.99, "beta": 93.07}, "sites": [["Ca", "2a", 0, 0, 0], ["Cr", "2c", 0, 0, 0.5], ["P", "4i", 0.3665, 0, 0.7227], ["O", "4i", 0.2345, 0, 0.5476], ["O", "4i", 0.292, 0, 0.9164], ["O", "8j", 0.0221, 0.2539, 0.2971]], "relaxed_in": "r²SCAN+U (U = 1 eV on Cr)", "starting_structure": "a calculated one from the Alexandria database"}, "values": {"mean_charges_e": {"Ca": 1.7, "Cr": 2.17, "P": 3.88, "O": -1.45}, "charges_of_unlike_sites_e": {"O1": -1.34, "O2": -1.55, "O3": -1.46}, "mean_basin_volumes_Å3": {"Ca": 12.4, "Cr": 6.8, "P": 2.8, "O": 14.4}}, "ground_state": {"method": "r²SCAN+U", "program": "our DFT code", "energy_above_hull_meV_per_atom": 13, "magnetic_order": "ferromagnetic", "kind_of_order_is_decided_in_this_method": false}, "notes_on_the_results": {"notes": ["The remaining notes are on the crystal's structure and ground state.", "The magnetic order is undecided, since the lowest states are too close to rank with confidence.", "The gap depends on the order: in r²SCAN+U and on the same k-points, another state, with opposed spins and no net moment, has a gap that is 0.29 eV wider.", "In our tests on oxides of tetravalent or pentavalent Cr, so narrow a gap in r²SCAN with a U was typically a quarter of HSE06's. So it may be several times too narrow, though the only one that we could set against measurement was too wide."]}, "run_times": {"this_property": ["Our DFT code, r²SCAN+U single point with Bader charges (12 atoms, 288 k-points, spin-polarised): 20 s on 16 vCPUs (AMD EPYC)."]}}